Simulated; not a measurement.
{"formula": "SnGe3Te4", "space_group": "R3m", "property": "electric field gradients and quadrupole couplings", "method": {"name": "r²SCAN+rVV10", "program": "dft", "known_error": "In our tests on 74 crystals, 83 quadrupole couplings of various elements lay typically 10% from the measured ones, and within 25% four times in five, though small ones can be far off."}, "notes": ["The gradients are for atoms at rest. Vzz is the tensor's principal value of largest size. A coupling is the size of eQVzz/h, for the isotope's tabulated quadrupole moment Q (Stone, IAEA, INDC(NDS)-0833, 2021). A site's number counts its element's sites in the structure's order.", "Spin–orbit coupling is left out, which can move the gradients at and beside Sn and Te. In our tests it moved some heavy elements' by next to nothing, and Bi's in Bi₂Se₃ by over half.", "The remaining notes are on the crystal's structure and ground state.", "The ground state's two gaps alone don't show whether spin–orbit coupling has inverted the bands."], "caution": "The crystal's structure or ground state is in some doubt; see the notes after the results.", "values": {"sites": {"Sn": {"Vzz_1e21_V_per_m2": -1.2, "asymmetry": 0.0}, "Ge": {"Vzz_1e21_V_per_m2": -1.93, "asymmetry": 0.05, "Vzz_axis": "at 56° to its shortest bond (to Te)", "isotope": "73Ge", "quadrupole_coupling_size_MHz": 9.16, "highest_NQR_line_MHz": 1.53}, "Te1": {"Vzz_1e21_V_per_m2": -7.6, "asymmetry": 0.0}, "Te2": {"Vzz_1e21_V_per_m2": 6.19, "asymmetry": 0.28}}}, "structure": {"cell": {"a": 8.494, "c": 11.069}, "sites": [["Sn", "3a", 0, 0, 0], ["Ge", "9b", 0.1666, 0.8334, 0.315], ["Te", "3a", 0, 0, 0.5189], ["Te", "9b", 0.1694, 0.8306, 0.8517]], "relaxed_in": "r²SCAN+rVV10", "starting_structure": "an ordered model of a disordered alloy, made by putting other elements into a structure from the Materials Project or the Crystallography Open Database and relaxing it with the learned potential PET-OMat"}, "ground_state": {"method": "r²SCAN+rVV10", "program": "dft", "energy_above_hull_meV_per_atom": 38, "magnetic_order": "none"}, "notes_on_the_results": {"notes": ["Among the atoms of Ge, Vzz lies along 3 different directions.", "By Löwdin's projections, Ge's p orbital along the axis of Vzz holds 0.78 electrons, and the two across it 0.71 each on average. These counts move charge from anions to cations, so they compare only between sites with like neighbours, and to about 0.03 electron. In our tests an imbalance of under 0.2 electron followed the gradient poorly.", "The remaining notes are on the crystal's structure and ground state.", "In r²SCAN+rVV10, a gap as narrow as this crystal's is often half the real one, or less."]}, "run_times": {"this_property": ["r²SCAN+rVV10 single point with electric field gradients (8 atoms, 500 k-points): 21 s on 4 vCPUs (AMD EPYC).", "r²SCAN+rVV10 single point (8 atoms, 500 k-points): 34 s on 4 vCPUs (AMD EPYC).", "Together these used 3.7 vCPU-minutes."]}}